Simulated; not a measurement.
{"formula": "MgAl3SiO6(BO3)", "space_group": "Pnma", "property": "spin–orbit splittings at the band edges", "method": {"name": "r²SCAN with spin–orbit coupling", "program": "dft", "known_error": "In our tests on 11 semiconductors with no atom heavier than tellurium, r²SCAN's split-off energies were typically 5% under the measured ones (in Carrier and Wei, arXiv:cond-mat/0403409), while its gaps are usually too narrow, and its spin splittings have had only one test against measurement (Sakano et al., arXiv:1205.3005)."}, "notes": ["The bands, and so the gap, were made self-consistent with spin–orbit coupling, with no atom moved.", "The crystal has an inversion, which with time reversal keeps every level twofold, so no band's spins are split.", "The remaining notes are on the crystal's structure and ground state.", "The gap in r²SCAN is typically 20 to 30% too narrow, by our tests."], "values": {"r²SCAN_gap_without_the_coupling_eV": 5.58, "r²SCAN_gap_with_the_coupling_eV": 5.58, "valence_top_at": "Γ", "conduction_bottom_at": "Γ", "valence_spin_splitting_meV": 0, "valence_spin_splitting_coefficient_α_eV_Å": 0, "conduction_spin_splitting_meV": 0, "conduction_spin_splitting_coefficient_α_eV_Å": 0}, "structure": {"cell": {"a": 10.966, "b": 5.762, "c": 10.337}, "sites": [["Mg", "4c", 0.2186, 0.25, 0.0923], ["Al", "4a", 0, 0, 0], ["Al", "4b", 0, 0, 0.5], ["Al", "4c", 0.4476, 0.25, 0.2262], ["Si", "4c", 0.2632, 0.25, 0.4338], ["B", "4c", 0.4992, 0.25, 0.7511], ["O", "4c", 0.0031, 0.25, 0.8789], ["O", "4c", 0.0224, 0.25, 0.1187], ["O", "4c", 0.1197, 0.25, 0.4746], ["O", "4c", 0.2877, 0.25, 0.2752], ["O", "4c", 0.3995, 0.25, 0.047], ["O", "8d", 0.0015, 0.5452, 0.3193], ["O", "8d", 0.1709, 0.5222, 0.9925]], "relaxed_in": "r²SCAN", "starting_structure": "a calculated one from the Materials Project"}, "ground_state": {"method": "r²SCAN", "program": "dft", "energy_above_hull_meV_per_atom": 0, "magnetic_order": "none"}, "notes_on_the_results": {"notes": ["Without the coupling, neither edge is a threefold level that lies clear of the other bands, so no split-off energy is given."]}, "run_times": {"this_property": ["r²SCAN+SOC single point with band energies (60 atoms, 16 k-points, with a search for the band edges over many further k-points): 50 s on 16 vCPUs (AMD EPYC)."]}}